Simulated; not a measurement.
{"formula": "Tl3Sm2ErSe6", "space_group": "C2/m", "property": "relaxed structure and formation energy", "method": {"name": "r²SCAN+rVV10", "program": "our DFT code"}, "notes": ["A learned potential took the relaxation's first steps, and DFT finished it. No distortion of lower symmetry was looked for, except any that an order of spins or orbitals brings, so the crystal may be unstable against one.", "The values with spin–orbit coupling rest on a further run, with no atom moved. All the others leave it out. In our tests on six compounds, our DFT code and VASP differed by 0.01 eV per atom on average in the coupling's effect on the formation energy.", "The hull is built from a list of measured and predicted phases of these elements, in the same method. Most of those were relaxed by a learned potential and then loosely by DFT, which in a few left the potential's cell as it was.", "A label such as Tl1 counts that element's sites, in the structure's order.", "Our list of phases has no other structure of this formula, so none was compared.", "Sm and Er are calculated as trivalent, with their 4f electrons held in the core, so those moments and levels are left out. Their PAW files are pslibrary's, regenerated with an added f projector that was set by agreement with VASP.", "Holding 4f in the core leaves false steps in formation energy from one lanthanide to the next. The energy above the hull mostly cancels these steps. A frozen 4f shell overstates the lanthanides' contraction. In our r²SCAN tests against measured cells, insulators' volumes were typically 2% too large with Pr or Nd and 1 to 2% too small with Dy to Tm, against 0.5% too large with Y, La or Lu. Sm's empty 4f level may really lie below the conduction band, and narrow the gap.", "The gap in r²SCAN+rVV10 is typically 20 to 30% too narrow, by our tests.", "Its values with spin–orbit coupling are our DFT code's without it, plus the changes that VASP finds in r²SCAN, since our DFT code can't add it with our PAW files that hold 4f electrons in the core."], "values": {"formation_energy_eV_per_atom": -1.598, "energy_above_hull_meV_per_atom": 2, "band_gap_eV": 1.38, "gap_is_direct": false, "least_direct_gap_eV": 1.94, "density_g_per_cm3": 7.42, "volume_Å3_per_atom": 29.01, "magnetic_order_without_4f_moments": "none", "formation_energy_with_spin_orbit_eV_per_atom": -1.563, "band_gap_with_spin_orbit_eV": 1.34, "least_direct_gap_with_spin_orbit_eV": 1.75, "dimensions_of_bonding": 3, "is_polar": false, "nearest_neighbours_Å": {"Er–Se": 2.84, "Sm–Se": 2.92, "Tl–Se": 3.28}, "neighbours": {"Tl1": "6 Se (4 at 3.28 and 2 at 3.33 Å) [TlSe₆ octahedron, angles 77 to 103°]", "Tl2": "6 Se (4 at 3.28 and 2 at 3.32 Å) [TlSe₆ octahedron, angles 77 to 102°]", "Sm": "6 Se at 2.92 Å [SmSe₆ octahedron, angles 86 to 93°]", "Er": "6 Se (4 at 2.84 and 2 at 2.85 Å) [ErSe₆ octahedron]", "Se1": "1 Er at 2.85 Å, 2 Sm at 2.92 Å and 3 Tl (2 at 3.28 and 1 at 3.33 Å)", "Se2": "1 Er at 2.84 Å, 2 Sm at 2.92 Å and 3 Tl (2 at 3.28 and 1 at 3.32 Å)"}, "lowest_mixture_of_other_formulas": [{"formula": "TlSmSe2", "space_group": "R-3m", "share_of_atoms": 0.667, "formation_energy_eV_per_atom": -1.599, "structure_is_from": "the Materials Project"}, {"formula": "TlErSe2", "space_group": "R-3m", "share_of_atoms": 0.333, "formation_energy_eV_per_atom": -1.601, "structure_is_from": "the Materials Project"}], "energy_above_that_mixture_meV_per_atom": 2}, "structure": {"cell": {"a": 7.235, "b": 12.526, "c": 8.053, "beta": 107.42}, "sites": [["Tl", "2a", 0, 0, 0], ["Tl", "4g", 0, 0.3314, 0], ["Sm", "4h", 0, 0.1665, 0.5], ["Er", "2d", 0, 0.5, 0.5], ["Se", "4i", 0.2442, 0, 0.7098], ["Se", "8j", 0.2319, 0.3372, 0.7075]], "relaxed_in": "r²SCAN+rVV10", "before_relaxation": {"source": "a calculated one from the Alexandria database", "space_group": "C2/m", "cell": {"a": 7.334, "b": 12.701, "c": 8.142, "beta": 107.47}, "sites": [["Tl", "2a", 0, 0, 0], ["Tl", "4g", 0, 0.3319, 0], ["Sm", "4h", 0, 0.1666, 0.5], ["Er", "2d", 0, 0.5, 0.5], ["Se", "4i", 0.2432, 0, 0.7075], ["Se", "8j", 0.2316, 0.337, 0.7058]]}}, "notes_on_the_results": {"notes": ["Through its 6 Se, each Tl shares edges with 6 Tl, 4 Sm and 2 Er, and corners with 4 Sm and 2 Er. Through its 6 Se, Sm shares edges with 6 Tl, 3 Sm and 3 Er, and corners with 6 Tl. Through its 6 Se, Er shares edges with 6 Tl and 6 Sm, and corners with 6 Tl.", "The formation energy is relative to hcp Tl, rhombohedral Sm, hcp Er (taken without spin, though weak 5d moments would lower that metal by about 20 meV per atom in r²SCAN with 4f frozen) and trigonal Se.", "No moments survive from a start with parallel spins.", "The band gap is indirect, from the zone-boundary point k = (0, 0, 0.5) to the zone-boundary point k = (0.5, 0.5, −0.5). The least direct gap lies at the zone-boundary point k = (0, 0, 0.5). Here k is in the reciprocal axes of the conventional cell.", "In VASP's r²SCAN, the gap with spin–orbit coupling is 1.40 eV, against 1.43 eV without it."], "on_the_method": {"known_error": "On compounds with a large volume per atom in our tests, it missed measured formation enthalpies by 0.06 eV per atom and volumes by 1.7% on average. Its competing phases and elements may have used any of our builds. Put on one zero, their energies agreed within 0.13 meV per atom in nine of ten, but about one magnetic run in fifty ended in another state."}}, "run_times": {"relaxation_and_ground_state": ["The learned potential PET-OMat, first guess at the structure, which DFT may not use (12 atoms): 7 s on 4 vCPUs (AMD EPYC).", "Our DFT code, r²SCAN+rVV10 single point (12 atoms, 24 k-points, spin-polarised): 23 s on 4 vCPUs (Intel Xeon).", "Our DFT code, r²SCAN+rVV10 relaxation, 2 runs (12 atoms): 9 s (24 k-points, 5 steps) and 14 s (108 k-points, 3 steps) on 16 vCPUs (Intel Xeon).", "Our DFT code, r²SCAN+rVV10 single point with band energies, 2 runs (12 atoms, 24 k-points): 9 s (bands at 46 k-points) and 14 s (bands at 77 k-points) on 16 vCPUs.", "Our DFT code, r²SCAN+rVV10 single point with band energies (12 atoms, 24 k-points, bands at 17 k-points): 14 s on 4 vCPUs (Intel Xeon)."]}}